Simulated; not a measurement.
{"material": "amorphous Ge₃₅Sb₂₀Se₄₅", "family": "selector and phase-change alloys", "design": {"base": "Se", "second": "Sb", "second_percent": 20, "third": "Ge", "third_percent": 35, "fourth": null, "fourth_percent": 0}, "nominal_atomic_percent": {"Ge": 35.0, "Sb": 20.0, "Se": 45.0}, "method": "One cell of this glass, which learned potentials quenched from the melt and DFT then relaxed. One cell's values scatter about the glass's. The melts were cooled under a load, which was chosen to bring six trial glasses near their measured densities. So fast a quench leaves more disorder than a real glass has, and the composition may really crystallise or unmix. VASP then calculated the cells in r²SCAN+rVV10 at one k-point, without spin. A cell counts as relaxed if no force is over 0.15 eV/Å. A learned potential proposes how the ions follow a strain or a field, and directions in which it slides are pinned. That can leave one cell's modulus a fifth too high. The moduli are Voigt's averages, an upper bound. Neighbours are counted within 0.4 Å of the sum of their covalent radii but not across four-membered rings, and their means are over the atoms. The mean bond length averages each kind of bond's median. The formation energy is from the elements' crystals and molecules, whose runs had their own cutoff and k-meshes, with no correction. The electrons' responses are plain r²SCAN's. The spectrum is of independent electrons on a finer mesh, with the empty bands raised by HSE06's shift. Tauc's line is fitted where α is 100,000 to 400,000 per cm. The index is at 1550 nm, from that spectrum alone. The index leaves out the defects' absorption, below the Tauc gap or under 0.25 eV in r²SCAN. A nearly gapless cell's index can be a fifth from the others'.", "check_against_measurements": {"summary": "Against measurements on chalcogenide films and glasses, this method's mean error, and its root-mean-square error in a change, were: density 3% low and 4% (32 cases, and 1 with no value); Young's modulus 14% low and 20% (32 cases); index 7% high and 11% (18 cases); dielectric constant κ 4% high and 24% (8 cases, and 2 with no value); Tauc gap 22% low and 29% (27 cases). Over amorphous materials of all sorts, they were 1% high and 2% for 50 bond lengths, and 1% high and 13% for 53 coordination numbers. Between like materials the Tauc gap did no better than predicting no change. There were too few cases to judge dielectric constant κ. No formation energy or thermal conductivity was compared.", "properties": {"density": {"bar": "met", "least_change_taken_as_resolved": "10%"}, "Young's modulus": {"bar": "missed, with an error in a change of 20%, against a bar of 13% and 44% for predicting no change", "least_change_taken_as_resolved": "22%"}, "refractive index": {"bar": "missed, with an error in a change of 11%, against a bar of 3.5% and 22% for predicting no change", "least_change_taken_as_resolved": "13%"}, "mean bond length": {"bar": "missed, with an error in a change of 2.7% among films, against a bar of 2% and 22% for predicting no change", "least_change_taken_as_resolved": "4%"}, "mean coordination number": {"bar": "missed, with an error in a change of 13% (15% among films), against a bar of 10% and 69% for predicting no change", "least_change_taken_as_resolved": "17%"}}, "failed": {"Tauc gap, between like materials": "an error in a change of 29%, against a bar of 9% and 24% for predicting no change"}}, "atoms_in_the_cell": {"Ge": 35, "Sb": 20, "Se": 45}, "density_g_per_cm3": 5.035, "youngs_modulus_gpa": 31.292, "mean_coordination": 2.9, "mean_bond_length_angstrom": 2.54, "formation_energy_ev_per_atom": -0.106, "static_dielectric_constant": 19.629, "refractive_index": 3.858, "tauc_gap_ev": 0.79, "bulk_modulus_gpa": 22.568, "shear_modulus_gpa": 12.331, "electronic_dielectric_constant": 12.688, "hse06_gap_between_levels_at_gamma_ev": 0.615, "failures": [], "structure_from_the_learned_potential": {"cubic_cell_side_angstrom": 14.073, "positions_angstrom": {"Ge": [[9.608, 5.224, 9.742], [2.366, 3.437, 4.457], [1.61, 5.381, 13.117], [13.15, 0.332, 0.214], [11.073, 11.632, 13.573], [9.588, 0.034, 4.651], [0.177, 5.268, 9.561], [5.332, 13.941, 11.123], [9.577, 6.079, 6.175], [9.26, 2.995, 10.598], [12.183, 8.659, 1.584], [1.836, 6.498, 8.185], [11.437, 10.826, 6.657], [8.828, 12.633, 8.541], [10.247, 0.169, 2.264], [13.485, 10.849, 13.312], [11.857, 5.272, 8.716], [10.179, 5.874, 2.644], [5.419, 10.413, 4.576], [4.402, 8.841, 2.705], [9.323, 11.14, 11.846], [3.033, 2.548, 9.67], [2.307, 12.684, 3.168], [5.992, 13.34, 3.197], [5.705, 11.826, 13.114], [11.378, 13.228, 6.084], [12.615, 10.656, 3.114], [2.295, 13.126, 9.261], [6.213, 8.353, 13.22], [11.562, 4.869, 13.348], [6.767, 2.974, 11.023], [3.221, 10.006, 7.616], [9.719, 2.103, 8.228], [2.812, 6.998, 4.609], [11.338, 7.31, 12.259]], "Sb": [[13.814, 12.294, 9.689], [9.417, 10.04, 8.22], [3.999, 1.891, 1.263], [7.855, 12.0, 4.614], [0.11, 1.394, 7.39], [8.092, 1.812, 6.015], [5.506, 5.424, 11.105], [1.393, 11.154, 6.022], [8.295, 1.067, 0.558], [13.859, 4.004, 0.574], [4.204, 13.092, 1.209], [4.999, 5.865, 5.919], [5.179, 5.097, 0.998], [1.081, 9.087, 4.029], [3.148, 7.099, 0.506], [7.315, 5.92, 13.364], [13.623, 10.012, 7.909], [6.811, 13.462, 6.986], [8.358, 7.893, 2.854], [6.528, 1.865, 2.82]], "Se": [[2.482, 10.323, 2.184], [6.089, 9.836, 1.032], [5.997, 1.513, 9.272], [9.125, 7.105, 11.021], [11.561, 7.018, 7.106], [0.566, 3.566, 6.029], [8.47, 13.167, 10.845], [3.467, 4.052, 12.154], [2.488, 8.488, 9.307], [11.641, 3.279, 7.377], [5.234, 9.165, 6.643], [10.915, 13.968, 8.393], [11.288, 2.934, 11.86], [0.767, 10.656, 11.401], [7.168, 9.936, 11.6], [5.944, 1.618, 12.829], [11.143, 9.558, 4.703], [10.943, 10.202, 10.327], [10.234, 8.452, 0.124], [2.824, 0.382, 11.216], [10.544, 11.781, 1.882], [0.839, 6.858, 6.092], [8.137, 5.184, 7.845], [2.097, 1.546, 3.108], [3.978, 8.276, 12.392], [0.397, 12.486, 0.701], [6.375, 6.145, 3.078], [2.021, 5.352, 3.04], [12.35, 1.279, 2.225], [9.884, 4.228, 0.954], [7.763, 12.595, 0.216], [9.97, 4.431, 4.537], [4.634, 3.399, 5.122], [4.131, 11.619, 9.171], [0.409, 6.651, 11.478], [0.527, 2.993, 10.008], [8.209, 7.873, 5.452], [11.39, 13.869, 12.785], [12.492, 6.513, 2.609], [4.244, 12.648, 4.885], [14.009, 8.685, 0.041], [2.669, 0.691, 7.5], [13.48, 13.921, 5.306], [0.526, 1.879, 13.306], [3.723, 5.114, 8.128]]}}, "structure_relaxed_by_dft": {"cubic_cell_side_angstrom": 14.118, "positions_angstrom": {"Ge": [[9.688, 5.27, 9.777], [2.349, 3.478, 4.404], [1.711, 5.35, 13.119], [13.234, 0.384, 0.212], [11.098, 11.747, 13.622], [9.479, 14.108, 4.624], [0.145, 5.285, 9.608], [5.418, 13.958, 11.012], [9.548, 6.082, 6.187], [9.344, 3.04, 10.659], [12.133, 8.738, 1.571], [1.784, 6.517, 8.24], [11.421, 10.894, 6.667], [8.816, 12.644, 8.619], [10.351, 0.308, 2.33], [13.477, 10.926, 13.365], [11.898, 5.265, 8.685], [10.184, 5.845, 2.651], [5.514, 10.399, 4.714], [4.543, 8.903, 2.808], [9.329, 11.198, 11.921], [3.071, 2.555, 9.688], [2.358, 12.645, 3.236], [6.121, 13.144, 3.132], [5.716, 11.965, 13.305], [11.308, 13.301, 6.09], [12.665, 10.75, 3.087], [2.314, 13.193, 9.227], [6.242, 8.453, 13.283], [11.634, 4.951, 13.392], [6.838, 2.991, 11.068], [3.212, 9.972, 7.648], [9.73, 2.057, 8.299], [2.78, 7.083, 4.661], [11.39, 7.392, 12.278]], "Sb": [[13.865, 12.379, 9.673], [9.409, 10.067, 8.277], [4.113, 1.862, 1.289], [7.973, 11.76, 4.797], [0.115, 1.409, 7.376], [8.123, 1.784, 6.068], [5.536, 5.43, 11.133], [1.4, 11.181, 6.05], [8.377, 1.149, 0.579], [13.965, 4.008, 0.5], [4.169, 13.119, 1.24], [4.95, 5.945, 5.964], [5.169, 5.129, 1.015], [1.051, 9.155, 3.995], [3.1, 7.122, 0.526], [7.276, 5.978, 13.404], [13.624, 10.083, 7.914], [6.869, 13.44, 6.979], [8.314, 7.803, 2.829], [6.64, 1.699, 2.911]], "Se": [[2.588, 10.326, 2.205], [6.15, 9.963, 1.047], [6.114, 1.595, 9.253], [9.149, 7.163, 11.033], [11.583, 6.977, 7.031], [0.481, 3.52, 5.889], [8.496, 13.243, 10.915], [3.514, 3.994, 12.144], [2.452, 8.49, 9.379], [11.676, 3.225, 7.409], [5.26, 9.106, 6.813], [10.917, 13.966, 8.45], [11.408, 3.028, 11.893], [0.631, 10.662, 11.389], [7.183, 10.019, 11.643], [5.989, 1.571, 12.8], [11.28, 9.565, 4.706], [10.962, 10.282, 10.381], [10.195, 8.528, 0.113], [2.841, 0.387, 11.185], [10.609, 11.93, 1.903], [0.819, 6.957, 6.157], [8.155, 5.219, 7.92], [2.133, 1.581, 3.032], [3.982, 8.319, 12.482], [0.405, 12.546, 0.676], [6.41, 5.998, 3.144], [1.927, 5.449, 3.094], [12.533, 1.293, 2.273], [9.918, 4.231, 0.93], [7.82, 12.703, 0.294], [9.955, 4.419, 4.549], [4.627, 3.504, 5.012], [4.12, 11.642, 9.149], [0.329, 6.618, 11.578], [0.556, 2.997, 9.975], [8.256, 7.917, 5.421], [11.426, 13.988, 12.861], [12.456, 6.601, 2.647], [4.29, 12.532, 4.924], [13.99, 8.745, 0.047], [2.693, 0.714, 7.463], [13.466, 13.877, 5.357], [0.575, 1.907, 13.284], [3.599, 5.03, 8.055]]}}, "run_times": ["melt and quench on a learned NEP in LAMMPS, and an anneal on PET-MAD-S 1.6, 6 runs (100 atoms): 1,233 to 1,343 s each on 4 vCPUs (AMD EPYC).", "r²SCAN+rVV10 relaxation in VASP, 6 runs (100 atoms): 557 to 1,734 s each on 16 vCPUs (AMD EPYC).", "r²SCAN response to a field in VASP, 4 runs (100 atoms): 2,165 to 5,392 s each on 16 vCPUs (AMD EPYC).", "r²SCAN+rVV10 force constants in VASP, 4 runs (100 atoms): 518 to 764 s each on 16 vCPUs (AMD EPYC).", "r²SCAN+rVV10 elastic constants in VASP, 6 runs (100 atoms): 905 to 1,393 s each on 16 vCPUs (AMD EPYC).", "HSE06 levels in VASP, 4 runs (100 atoms): 218 to 259 s each on 16 vCPUs (AMD EPYC).", "r²SCAN optical spectrum in VASP, 4 runs (100 atoms): 430 to 643 s each on 16 vCPUs (AMD EPYC, Intel Xeon)."]}